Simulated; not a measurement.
{"material": "amorphous Hf₇₆Ti₁₃Al₁₁ oxide", "nominal_atomic_percent": {"Al": 3.74, "Hf": 25.81, "O": 66.04, "Ti": 4.41}, "how_its_cells_were_made": "The learned potential PET-MAD-S 1.6 cooled 6 melts of about 101 atoms (starting temperature 4100 to 4400 K) at 90 to 97 K/ps, with its pressure corrected to DFT's, to 45% of their starting temperature, and then to 300 K in a few ps. VASP, in r²SCAN+rVV10 without spin, then relaxed each glass's atoms and volume at 0 K. Springs kept the hot anions from pairing. So fast a quench leaves more disorder than a real glass has, and the composition may really crystallise or unmix.", "cell": "Number 6 of 6. One cell's values scatter about the glass's.", "atoms_in_the_cell": {"Al": 2, "Hf": 26, "O": 65, "Ti": 5}, "structure": {"method": "A learned potential's quench, last relaxed in r²SCAN+rVV10 by our DFT code.", "cubic_cell_side_angstrom": 10.466, "positions_angstrom": {"Al": [[8.21, 5.47, 1.67], [5.63, 6.46, 0.45]], "Hf": [[6.35, 1.46, 4.29], [0.6, 0.48, 1.41], [9.61, 4.87, 9.47], [5.58, 3.58, 1.29], [5.28, 7.0, 3.6], [2.14, 7.51, 4.38], [4.71, 8.14, 8.7], [8.19, 2.11, 10.33], [3.04, 0.62, 3.67], [7.68, 9.21, 2.63], [9.93, 2.74, 3.23], [7.96, 2.56, 6.95], [5.09, 3.7, 8.43], [0.35, 4.64, 6.21], [2.36, 2.99, 0.38], [10.29, 7.72, 7.7], [10.35, 7.77, 1.14], [8.8, 10.04, 5.88], [7.18, 4.37, 4.59], [2.89, 2.07, 6.44], [4.92, 0.48, 0.79], [7.77, 9.16, 9.52], [2.28, 5.9, 9.28], [3.09, 8.0, 1.25], [0.21, 1.31, 8.24], [2.45, 4.33, 3.4]], "O": [[4.03, 9.37, 10.38], [5.94, 7.72, 7.1], [4.02, 7.38, 5.16], [6.48, 7.51, 9.75], [8.85, 0.47, 9.29], [3.97, 6.8, 10.19], [2.2, 0.29, 5.52], [9.36, 2.98, 8.68], [6.84, 2.62, 8.66], [6.08, 5.16, 7.25], [0.46, 7.07, 3.15], [8.65, 6.2, 8.23], [0.05, 9.83, 7.39], [5.2, 5.17, 4.6], [6.89, 9.77, 0.82], [6.3, 8.6, 3.92], [8.78, 4.26, 6.25], [9.62, 8.23, 9.66], [1.42, 9.16, 1.01], [4.5, 1.73, 7.75], [2.12, 0.78, 7.97], [3.7, 6.47, 7.76], [3.95, 9.44, 7.28], [3.25, 4.13, 9.3], [1.62, 6.76, 0.52], [6.32, 2.96, 5.83], [8.79, 4.8, 3.21], [2.26, 5.52, 5.3], [5.02, 0.66, 2.79], [3.69, 3.92, 1.81], [0.65, 5.77, 8.0], [9.4, 1.85, 1.48], [0.71, 1.09, 3.33], [3.03, 2.63, 4.36], [9.54, 5.99, 0.62], [6.56, 1.82, 0.89], [7.9, 0.23, 3.93], [1.15, 2.95, 7.07], [1.19, 3.51, 2.05], [4.38, 2.26, 10.43], [8.38, 8.56, 7.22], [0.6, 3.91, 4.41], [7.47, 6.4, 5.01], [6.21, 3.18, 3.18], [10.01, 6.51, 5.77], [0.98, 4.37, 10.04], [1.28, 8.25, 5.98], [3.8, 3.93, 6.74], [9.52, 1.38, 6.49], [7.08, 0.57, 6.36], [9.52, 9.57, 1.67], [2.88, 9.04, 3.21], [6.09, 9.93, 8.64], [5.65, 4.8, 10.11], [2.73, 1.05, 1.62], [3.15, 6.37, 2.87], [8.14, 4.07, 0.42], [8.32, 2.55, 4.43], [6.4, 5.55, 1.91], [9.15, 8.65, 4.42], [8.38, 7.28, 2.32], [4.67, 0.76, 5.32], [0.95, 1.59, 10.18], [5.11, 7.69, 1.72], [1.8, 8.16, 8.48]], "Ti": [[4.14, 5.67, 6.15], [2.05, 9.53, 7.15], [5.31, 0.26, 7.1], [7.26, 6.59, 6.97], [9.28, 6.9, 4.14]]}}, "density": {"method": "The volume that VASP's r²SCAN+rVV10 gave after the learned potential's quench.", "known_error": "It was 4% from the measured density (root mean square) in 45 oxide glasses and dense films.", "g_per_cm3": 8.65}, "thermal_conductivity": {"method": "Calculated by the harmonic theory of Allen and Feldman, in r²SCAN+rVV10 without spin, by our plane-wave PAW DFT code. That relaxed the cell's atoms again at its volume, to 0.003 eV/Å, and found its force constants by perturbation theory, at 500 eV and Γ. They were interpolated to 4×4×4 wavevectors, with the long-ranged forces of the Born charges. A mode's diffusivity sums its couplings to the others by the heat flux, and we gave that sum's delta function a Gaussian's standard deviation of 1.2 meV, which is four spacings of the lower half of the modes. The modes have Bose–Einstein statistics, and the structure is frozen at every temperature. Anharmonicity, the long free paths of sound waves, any electrons' heat and a film's interfaces are left out.", "known_error": "It usually reads low, and it failed its check on films. For about 55 bulk oxide glasses at room temperature, it gave a median 0.8 of the measured value, and 0.65 to 1.1 for eight in ten. About a quarter of those were measured as diffusivities, which we multiplied by our own heat capacities. For 19 oxide and nitride films the median was 0.8 too, but that range was 0.5 to 1.6, and it predicted the changes between one laboratory's films no better than assuming none. In–Zn and In–Ga–Zn oxides read 0.45 to 0.75, and no oxide of Hf or Zr could be checked. Other temperatures are nearly unchecked, and the cold values can be much lower still, as Si₃N₄'s was at 100 K.", "at_300_k_w_per_m_k": 0.9, "along_x_y_and_z_at_300_k_w_per_m_k": [0.903, 0.933, 0.864], "by_temperature_w_per_m_k": {"100 K": 0.409, "150 K": 0.586, "200 K": 0.724, "250 K": 0.826, "300 K": 0.9, "400 K": 0.993, "500 K": 1.05, "600 K": 1.08}}, "dielectric_response": {"method": "Perturbation theory in r²SCAN+rVV10 by our DFT code, on a shifted 2×2×2 mesh, with the ions' part from the harmonic modes at Γ. One soft mode can dominate that part in a cell.", "known_error": "These weren't themselves checked against measurements. In 356 oxide cells both constants were a median 2% above those of a method in VASP, whose static constant erred by about 25% against measured oxides. That one was 1.6 to 1.8 times too high for five of nine films with much La or Zr, and only 0.4 to 0.6 of the four highest measured constants, those of Nb₂O₅, SrTa₂O₆, LaLuO₃ and a bismuth borate.", "electronic_dielectric_constant": 4.61, "static_dielectric_constant": 24.5, "mean_born_charges_e": {"Al": 3.08, "Hf": 5.1, "O": -2.52, "Ti": 5.0}}, "run_times": ["r²SCAN+rVV10 relaxation, perturbation theory with a field and Allen–Feldman sums in our DFT code (98 atoms): 659 s on 16 vCPUs (AMD EPYC)."]}